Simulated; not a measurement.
{"formula": "VSb2O5", "space_group": "Pnma", "property": "electric field gradients and quadrupole couplings", "method": {"name": "r²SCAN+U (U = 1 eV on V)", "program": "dft", "known_error": "In our tests on 74 crystals, none a known magnet or with a U, 83 quadrupole couplings lay typically 10% from the measured ones, but small ones can be far off, and in four salts with nearly degenerate d orbitals Fe's Mössbauer splittings were mostly 1.6 to 3 times too large."}, "notes": ["The gradients are for atoms at rest. Vzz is the tensor's principal value of largest size. A coupling is the size of eQVzz/h, for the isotope's tabulated quadrupole moment Q (Stone, IAEA, INDC(NDS)-0833, 2021). A site's number counts its element's sites in the structure's order.", "Spin–orbit coupling is left out, which can move the gradients at and beside Sb. In our tests it moved some heavy elements' by next to nothing, and Bi's in Bi₂Se₃ by over half.", "The gradients are those of the magnetic state, whose order, uneven filling of the orbitals or slight distortion can give a site a gradient or an asymmetry that the structure's symmetry forbids. Where it makes a site's atoms differ, the largest is given. An NQR line leaves out the hyperfine field of that order, which would split it.", "The remaining notes are on the crystal's structure and ground state.", "r²SCAN+U can choose the wrong magnetic order, or give one to a crystal that really has none.", "A U can give moments to a compound with one d electron that really has none, as it does the metal SrVO₃, and VO₂, whose ions really pair."], "caution": "Some of these results are doubtful; see the notes after them.", "values": {"sites": {"V": {"Vzz_1e21_V_per_m2": 6.96, "asymmetry": 0.13, "isotope": "51V", "quadrupole_coupling_size_MHz": 8.76, "highest_NQR_line_MHz": 1.87}, "Sb": {"Vzz_1e21_V_per_m2": -37.3, "asymmetry": 0.25, "Vzz_axis": "at 54° to its shortest bond (to O)", "isotope": "121Sb", "quadrupole_coupling_size_MHz": 489, "highest_NQR_line_MHz": 145}, "O1": {"Vzz_1e21_V_per_m2": 1.36, "asymmetry": 0.29, "isotope": "17O", "quadrupole_coupling_size_MHz": 0.84, "highest_NQR_line_MHz": 0.248}, "O2": {"Vzz_1e21_V_per_m2": 5.12, "asymmetry": 0.74, "isotope": "17O", "quadrupole_coupling_size_MHz": 3.17, "highest_NQR_line_MHz": 0.875}, "O3": {"Vzz_1e21_V_per_m2": 8.7, "asymmetry": 0.86, "isotope": "17O", "quadrupole_coupling_size_MHz": 5.38, "highest_NQR_line_MHz": 1.46}}}, "structure": {"cell": {"a": 5.511, "b": 17.935, "c": 4.875}, "sites": [["V", "4c", 0.1723, 0.25, 0.1208], ["Sb", "8d", 0.1777, 0.5891, 0.9678], ["O", "4c", 0.1586, 0.25, 0.7936], ["O", "8d", 0.0763, 0.6787, 0.7426], ["O", "8d", 0.1342, 0.0439, 0.1604]], "relaxed_in": "r²SCAN+U (U = 1 eV on V)", "starting_structure": "a measured one from the Crystallography Open Database"}, "ground_state": {"method": "r²SCAN+U", "program": "dft", "energy_above_hull_meV_per_atom": 15, "magnetic_order": "antiferromagnetic"}, "notes_on_the_results": {"notes": ["By Löwdin's projections, Sb's p orbital along the axis of Vzz holds 0.85 electrons, and the two across it 0.51 each on average. These counts move charge from anions to cations, so they compare only between sites with like neighbours, and to about 0.03 electron. In our tests such counts followed large changes of a gradient, but not always those of about 10%.", "Where the asymmetry is near 1, Vzz's sign and axis say little.", "The remaining notes are on the crystal's structure and ground state.", "The electrons with a U may settle in several states, and this is the lowest that a search found in this cell."]}, "run_times": {"this_property": ["r²SCAN+U single point with electric field gradients (64 atoms, 48 k-points, spin-polarised): 82 s on 16 vCPUs (AMD EPYC).", "r²SCAN+U single point (64 atoms, 48 k-points, spin-polarised): 2.4 min on 16 vCPUs (AMD EPYC).", "Together these used 61 vCPU-minutes."]}}